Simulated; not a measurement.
{"formula": "La3Rh4Sn2", "space_group": "C2/m", "property": "relaxed structure and formation energy", "method": {"name": "r²SCAN", "program": "dft", "known_error": "On alloys and other crystals with few anions or none in our tests, it missed measured formation enthalpies by 0.05 eV per atom and volumes by 1.5% on average. Its competing phases and elements may have used any of our builds. Put on one zero, their energies agreed within 0.13 meV per atom in nine of ten, but about one magnetic run in fifty ended in another state."}, "notes": ["A learned potential took the relaxation's first steps, and DFT finished it. No distortion of lower symmetry was looked for, except any that an order of spins or orbitals brings, so the crystal may be unstable against one.", "The values with spin–orbit coupling rest on a further run, with no atom moved. All the others leave it out.", "The hull is built from a list of measured and predicted phases of these elements, in the same method. Most of those were relaxed by a learned potential and then loosely by DFT, which in a few left the potential's cell as it was.", "In our tests the cohesive energies of 22 transition metals missed by 0.4 eV per atom on average, and a compound carries its elements' errors in proportion.", "The states at the Fermi level are averaged over about 0.1 eV.", "A label such as La1 counts that element's sites, in the structure's order.", "The formation energy is relative to double hcp La, fcc Rh and grey Sn.", "Our list of phases has no other structure of this formula, so none was compared.", "r²SCAN puts grey tin, the reference for Sn, about 0.1 eV per atom too far below white tin, the metal (against the real difference in Mehl et al., arXiv:2010.07168). So a metal's formation energy can be about 0.1 eV too high for each Sn atom, as our fit to measured intermetallics also finds, with a wide scatter. That changes its energy above the hull only where elemental Sn is a competing phase."], "structure": {"cell": {"a": 10.331, "b": 4.491, "c": 8.896, "beta": 95.62}, "sites": [["La", "2a", 0, 0, 0], ["La", "4i", 0.3754, 0, 0.6161], ["Rh", "4i", 0.0895, 0, 0.6331], ["Rh", "4i", 0.2784, 0, 0.9117], ["Sn", "4i", 0.3203, 0, 0.2151]], "relaxed_in": "r²SCAN", "before_relaxation": {"source": "a calculated one from the Alexandria database", "space_group": "C2/m", "cell": {"a": 10.321, "b": 4.521, "c": 8.936, "beta": 95.55}, "sites": [["La", "2a", 0, 0, 0], ["La", "4i", 0.3746, 0, 0.6158], ["Rh", "4i", 0.0877, 0, 0.6326], ["Rh", "4i", 0.2802, 0, 0.9115], ["Sn", "4i", 0.3199, 0, 0.2162]]}}, "values": {"formation_energy_eV_per_atom": -0.815, "energy_above_hull_meV_per_atom": 53, "cohesive_energy_eV_per_atom": 5.27, "band_gap_eV": 0.0, "states_at_fermi_level_per_eV_per_atom": 0.51, "unenhanced_sommerfeld_coefficient_mJ_per_K2_per_mol_of_atoms": 1.21, "density_g_per_cm3": 8.62, "volume_Å3_per_atom": 22.82, "magnetic_order": "none", "formation_energy_with_spin_orbit_eV_per_atom": -0.815, "band_gap_with_spin_orbit_eV": 0.0, "states_at_fermi_level_with_spin_orbit_per_eV_per_atom": 0.51, "dimensions_of_bonding": 3, "is_polar": false, "nearest_neighbours_Å": {"Rh–Sn": 2.67, "La–Rh": 2.9}, "neighbours": {"La1": "8 Rh (2 at 3.06, 4 at 3.25 and 2 at 3.48 Å) and 6 Sn (4 at 3.58 and 2 at 3.66 Å)", "La2": "6 Rh at 2.90 to 3.20 Å, 4 Sn (1 at 3.35, 2 at 3.46 and 1 at 3.56 Å) and 3 La (1 at 3.46 and 2 at 3.87 Å)", "Rh1": "2 Sn at 2.74 Å, 2 Rh at 2.86 and 3.00 Å and 6 La at 2.97 to 3.48 Å", "Rh2": "3 Sn (2 at 2.67 and 1 at 2.69 Å), 3 Rh (2 at 2.84 and 1 at 3.00 Å) and 4 La (1 at 2.90, 1 at 3.06 and 2 at 3.25 Å)", "Sn": "5 Rh (2 at 2.67, 1 at 2.69 and 2 at 2.74 Å) and 7 La at 3.35 to 3.66 Å [distorted icosahedron]"}, "lowest_mixture_of_other_formulas": [{"formula": "LaRhSn", "space_group": "P-62m", "share_of_atoms": 0.667, "formation_energy_eV_per_atom": -0.937, "structure_is_from": "the Materials Project"}, {"formula": "LaRh2", "space_group": "Fd-3m", "share_of_atoms": 0.333, "formation_energy_eV_per_atom": -0.731, "structure_is_from": "the Materials Project"}], "energy_above_that_mixture_meV_per_atom": 53}, "notes_on_the_results": {"notes": ["No lower state came from starting with parallel spins."]}, "run_times": {"relaxation_and_ground_state": ["The learned potential PET-MAD, first guess at the structure, which DFT may not use (9 atoms): 11 s on 4 vCPUs (AMD EPYC).", "r²SCAN single point, 2 runs (9 atoms): 13 s (160 k-points, light settings) and 17 s (48 k-points, spin-polarised) on 4 vCPUs (AMD EPYC).", "r²SCAN single point, 3 runs (9 atoms): from 8 s (160 k-points, spin-polarised, light settings) to 13 s (450 k-points) on 16 vCPUs (AMD EPYC), summing to 31 s.", "r²SCAN relaxation (9 atoms, 200 k-points, 8 steps): 23 s on 16 vCPUs (AMD EPYC).", "r²SCAN single point with band energies (9 atoms, 240 k-points, bands at 324 k-points): 23 s on 16 vCPUs (AMD EPYC).", "r²SCAN single point with density of states (9 atoms, 98 k-points, 784-point k-mesh for the density of states): 14 s on 16 vCPUs (AMD EPYC).", "r²SCAN+SOC single point with density of states (9 atoms, 98 k-points, 784-point k-mesh for the density of states): 64 s on 16 vCPUs (AMD EPYC).", "Together these used 44 vCPU-minutes."]}}